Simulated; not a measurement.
{"material": "amorphous SiO₂/largely crystalline HfO₂ with an oxide layer of 50% Gd and 50% La, at 10.9×10¹⁴ cations/cm²", "family": "thinner and thicker dipole layers between amorphous silica and largely crystalline hafnia", "design": {"dopant": "Gd", "codopant": "La", "share": 50, "cations": 12}, "added_cations_1e14_per_cm2": {"Gd": 5.44, "La": 5.44}, "method": "Learned potentials made this structure. NEP89 quenched the two films, and PET-MAD relaxed them, and then, with every mass set to 25 u, melted the middle of the stack at 5000 K, held it at 3200 K for 4.5 ps, cooled it to 1400 K in 9 ps and then to 100 K, and relaxed it. r²SCAN in VASP at 420 eV (PAW, Γ point, dipole correction) then relaxed it for up to 12 steps, towards 0.12 eV/Å. Atoms tagged 0 stayed where the potentials put them, and those tagged 2 moved as one body. A threshold shift is the vacuum step of a blank, which is the same stack with a layer of HfO₂, less this stack's. The learned potential is poor for open 4f shells, so it melted Y in place of Gd, and only the DFT relaxation tells the two apart. There Gd is trivalent, with its 4f electrons held in the core, so their levels are left out of the gap. Our DFT code has no PAW file of Eu, Gd or Yb with 4f in the core, so VASP calculated these cells. The undoped ones are our DFT code's. The blank's layer has as many cations as this one. What HSE06 adds to the blank is taken from a blank with eight. No cell was tested for whether bonds still join the silica to the hafnia.", "check_against_measurements": "At this dose the method failed its check. With La, Al and Y, mean shifts from the blank were 0.37 V off, where predicting no shift gives 0.29, though the three came out in the measured order. From the stack with no layer, which wasn't the check's zero, they were 0.20 V off. The measured values were interpolated or scaled from other doses, and the other elements and quantities are unchecked at this one. Measured with Gd alone, in other stacks: about −0.35 V from a cap of unknown dose, though +0.11 V without the gate's silicon overlayer (Caraveo-Frescas et al., Applied Physics Letters, 2012). Measured with La alone, in other stacks: −55 mV for each 10¹⁴/cm² (Suarez-Segovia et al., IEEE Electron Device Letters), and −0.35 V from a cap of unknown dose (Sato et al., VLSI Symposium 2008).", "limits": "There is no silicon channel, gate metal or fixed charge, and the layer was put at the interface by hand. The potentials have no explicit long-range electrostatics. PET-MAD's energies favour large dipoles more than r²SCAN's do, so it probably exaggerates differences between layers. The slab's free faces can set its gap. The melt's height is fixed by an assumed volume for each oxide, which the added thickness mostly repeats.", "note": "This is one small glass. Its step scatters from glass to glass by 0.6 to 1.2 V, depending on the layer, so only the mean of many is a prediction. A state's shares are of its weight inside VASP's PAW spheres, and another division would give other shares.", "zero_of_the_shifts": "The blank only adds HfO₂ to HfO₂, which should shift nothing, yet its vacuum step lies 0.41 ± 0.05 V from that of the stack with no layer, for an unknown cause. So the zero of these shifts is unsure by about that much, and those from the blank were mostly more negative than the measured ones.", "threshold_shift_of_all_cells_V": {"mean": -0.717, "standard_error": 0.077, "cells": 127, "mean_from_the_stack_with_no_layer": -0.307}, "r2SCAN": {"vacuum_step_hafnia_less_silica_eV": -0.964, "slab_gap_eV": 3.995, "highest_filled_state_shares": {"O": 0.89, "Si": 0.0, "Hf": 0.02, "La": 0.04, "Gd": 0.05}, "lowest_empty_state_shares": {"O": 0.15, "Si": 0.0, "Hf": 0.8, "La": 0.05, "Gd": 0.0}, "threshold_shift_V": -0.133, "largest_force_left_eV_per_angstrom": 0.511, "dopants": {"Gd": {"effective_coordination_number": 5.64, "oxygen_bond_angstrom": 2.321, "share_of_its_oxygens_on_Si": 0.46, "share_of_its_oxygens_on_Hf": 0.43}, "La": {"effective_coordination_number": 5.92, "oxygen_bond_angstrom": 2.453, "share_of_its_oxygens_on_Si": 0.45, "share_of_its_oxygens_on_Hf": 0.45}}, "Si_O_Si_bridges": 39, "oxygens_on_one_Si": 18, "O_O_bonds": 0}, "structure_from_the_learned_potentials": {"cell_angstrom": [10.5, 10.5, 31.0], "elements": "O O Si O Si Si Si O O O O Si O O O O O O O Si O Si O Si O Si Si O O Si O Si O O O O O Si O O Si O Si Si O O Si O O O O Si Si O O O Si O Si O O O O O O O O Si O Si Si O O O O O Hf O O Hf Hf Hf O O Hf O O O O O Hf O O Hf Hf Hf Hf O O O O O Hf O Hf O O O Hf O O O O O O O Hf Hf Hf Hf Hf O Hf Hf O O O O O O Hf O O Hf O O O Hf O O Hf O O O La Gd O O O O O O La O O O La Gd Gd La O O O O Gd O O Gd O O La Gd O La", "tags": "101011100100100101101010100100100100001110111010000001001110011101100010112121111111211222211212121111211221211222221111112121111111211112211111111111111111111111111111111111", "positions_angstrom": [[3.532, 1.563, 10.088], [4.858, 1.587, 7.634], [5.128, 7.062, 9.489], [4.294, 5.002, 6.712], [8.264, 0.778, 11.115], [2.373, 1.817, 11.244], [4.326, 9.695, 15.906], [9.667, 4.363, 6.116], [8.791, 8.791, 8.26], [2.104, 3.412, 11.514], [9.619, 6.216, 7.78], [8.195, 3.984, 6.737], [4.74, 6.51, 11.017], [8.882, 0.385, 5.165], [7.023, 5.058, 6.381], [8.238, 2.347, 10.823], [2.601, 3.229, 5.9], [1.138, 0.905, 10.955], [8.699, 4.896, 10.668], [2.325, 1.642, 6.001], [3.394, 4.139, 13.615], [7.65, 1.052, 6.011], [3.976, 10.291, 14.402], [9.894, 7.629, 8.516], [6.076, 2.652, 14.167], [5.708, 5.776, 6.969], [1.197, 8.036, 6.24], [10.089, 4.396, 16.138], [0.794, 8.129, 7.838], [0.125, 5.529, 6.686], [5.876, 8.48, 9.851], [8.999, 10.402, 8.265], [2.305, 1.253, 7.604], [5.607, 8.7, 15.823], [0.942, 1.291, 5.258], [7.701, 0.554, 7.563], [5.988, 5.991, 8.556], [3.509, 1.893, 8.511], [6.739, 0.152, 11.11], [8.779, 2.859, 14.409], [5.127, 7.0, 12.598], [0.524, 9.231, 5.388], [7.41, 2.211, 14.985], [3.36, 10.21, 12.914], [8.998, 0.104, 12.381], [8.339, 3.732, 8.334], [1.931, 4.26, 12.936], [3.242, 3.494, 8.521], [4.696, 9.592, 7.077], [5.389, 7.23, 6.307], [7.774, 2.646, 5.958], [4.857, 0.524, 6.376], [4.173, 8.086, 6.985], [0.782, 3.553, 13.877], [3.883, 7.493, 8.478], [3.593, 0.827, 5.392], [7.879, 3.743, 9.934], [10.172, 8.07, 13.018], [9.847, 4.095, 14.568], [1.544, 5.079, 7.346], [6.196, 0.616, 5.478], [7.536, 0.605, 15.09], [3.164, 1.337, 12.634], [10.167, 7.643, 10.131], [0.556, 6.672, 5.62], [9.161, 0.184, 9.85], [1.464, 5.791, 12.683], [10.387, 0.167, 5.745], [2.803, 8.039, 6.124], [2.924, 4.26, 7.116], [5.835, 9.329, 11.238], [10.269, 0.291, 7.355], [5.226, 2.555, 22.396], [8.616, 0.91, 23.007], [6.25, 4.383, 24.011], [0.647, 0.89, 22.127], [1.975, 6.129, 24.988], [5.215, 6.168, 22.544], [5.891, 5.784, 13.335], [1.528, 6.116, 21.148], [5.674, 6.152, 20.417], [6.503, 4.274, 17.51], [4.889, 3.11, 18.48], [8.637, 7.878, 22.964], [9.66, 0.881, 24.766], [2.18, 9.114, 19.235], [10.119, 9.402, 20.791], [6.248, 0.883, 24.018], [8.446, 2.63, 25.113], [3.305, 7.881, 24.949], [7.138, 6.135, 23.393], [2.017, 4.321, 21.803], [10.171, 2.886, 20.678], [1.975, 9.627, 24.992], [4.068, 7.873, 23.039], [7.138, 2.632, 23.393], [1.682, 2.415, 21.167], [8.444, 6.125, 25.108], [5.77, 0.859, 19.779], [4.545, 4.45, 20.865], [10.059, 6.057, 21.028], [6.847, 4.375, 19.585], [9.662, 4.381, 24.753], [9.233, 4.624, 18.704], [5.71, 2.788, 20.355], [3.301, 0.879, 24.939], [0.224, 2.623, 24.05], [9.553, 7.625, 18.88], [7.138, 9.633, 23.396], [8.656, 4.333, 22.977], [2.857, 6.143, 23.139], [8.444, 9.627, 25.119], [0.223, 6.128, 24.052], [0.222, 9.627, 24.061], [6.248, 7.883, 24.02], [0.935, 4.376, 25.826], [4.041, 4.382, 22.978], [4.198, 0.869, 23.146], [5.727, 9.395, 20.382], [8.778, 4.39, 20.655], [3.443, 7.752, 18.331], [4.97, 6.082, 18.524], [9.66, 7.881, 24.762], [8.785, 7.83, 20.722], [3.303, 4.383, 24.938], [4.406, 7.778, 20.751], [3.234, 0.842, 21.088], [2.83, 9.723, 23.13], [6.905, 7.854, 19.808], [7.525, 6.04, 21.37], [3.369, 4.589, 18.108], [5.214, 9.641, 22.408], [0.935, 0.881, 25.835], [9.351, 0.871, 20.956], [1.896, 7.926, 21.792], [7.604, 9.745, 21.33], [7.588, 2.603, 21.269], [1.974, 2.628, 24.986], [0.934, 7.875, 25.833], [1.499, 0.96, 17.104], [1.625, 9.831, 21.201], [2.337, 6.102, 19.301], [1.005, 0.849, 19.715], [2.847, 2.51, 23.122], [5.424, 3.746, 12.216], [9.312, 6.308, 17.122], [3.035, 8.968, 16.569], [8.498, 9.238, 16.732], [3.935, 7.366, 13.633], [8.874, 0.774, 18.936], [2.288, 3.667, 16.764], [3.199, 6.417, 16.779], [6.975, 0.196, 17.49], [7.288, 2.659, 16.603], [6.292, 3.814, 10.201], [6.262, 8.244, 12.419], [0.284, 2.8, 17.925], [9.89, 6.134, 11.867], [5.082, 6.447, 15.547], [0.045, 9.594, 17.953], [4.329, 9.708, 11.705], [4.871, 4.372, 16.34], [4.837, 9.253, 18.564], [1.976, 9.393, 12.918], [1.524, 7.579, 14.263], [4.595, 0.643, 16.671], [9.319, 5.404, 13.82], [0.21, 9.529, 11.433], [7.171, 5.895, 16.578], [0.051, 7.783, 15.84], [8.471, 9.014, 14.522], [3.107, 0.726, 18.568], [2.322, 3.086, 19.305], [3.592, 2.5, 15.346]]}, "structure_after_r2SCAN": {"cell_angstrom": [10.5, 10.5, 31.0], "elements": "O O Si O Si Si Si O O O O Si O O O O O O O Si O Si O Si O Si Si O O Si O Si O O O O O Si O O Si O Si Si O O Si O O O O Si Si O O O Si O Si O O O O O O O O Si O Si Si O O O O O Hf O O Hf Hf Hf O O Hf O O O O O Hf O O Hf Hf Hf Hf O O O O O Hf O Hf O O O Hf O O O O O O O Hf Hf Hf Hf Hf O Hf Hf O O O O O O Hf O O Hf O O O Hf O O Hf O O O La Gd O O O O O O La O O O La Gd Gd La O O O O Gd O O Gd O O La Gd O La", "tags": "101011100100100101101010100100100100001110111010000001001110011101100010112121111111211222211212121111211221211222221111112121111111211112211111111111111111111111111111111111", "positions_angstrom": [[3.585, 1.468, 10.049], [4.858, 1.587, 7.634], [5.154, 7.076, 9.435], [4.294, 5.002, 6.712], [8.272, 0.785, 11.072], [2.385, 1.702, 11.153], [4.71, 9.388, 15.549], [9.667, 4.363, 6.116], [8.791, 8.791, 8.26], [2.196, 3.308, 11.33], [9.619, 6.216, 7.78], [8.195, 3.984, 6.737], [4.787, 6.501, 10.932], [8.882, 0.385, 5.165], [7.023, 5.058, 6.381], [8.256, 2.361, 10.806], [2.601, 3.229, 5.9], [1.161, 0.79, 10.833], [8.352, 4.935, 10.716], [2.325, 1.642, 6.001], [3.424, 3.982, 13.495], [7.65, 1.052, 6.011], [4.221, 10.059, 14.11], [9.894, 7.629, 8.516], [6.059, 2.452, 13.829], [5.708, 5.776, 6.969], [1.197, 8.036, 6.24], [10.123, 3.661, 15.887], [0.794, 8.129, 7.838], [0.125, 5.529, 6.686], [5.967, 8.47, 9.707], [8.999, 10.402, 8.265], [2.305, 1.253, 7.604], [6.052, 8.471, 15.35], [0.942, 1.291, 5.258], [7.701, 0.554, 7.563], [5.988, 5.991, 8.556], [3.509, 1.893, 8.511], [6.736, 0.181, 11.0], [8.742, 2.613, 13.87], [5.253, 6.961, 12.467], [0.524, 9.231, 5.388], [7.419, 1.973, 14.567], [3.412, 10.064, 12.728], [8.976, -0.001, 12.29], [8.339, 3.732, 8.334], [1.997, 4.113, 12.758], [3.242, 3.494, 8.521], [4.696, 9.592, 7.077], [5.389, 7.23, 6.307], [7.774, 2.646, 5.958], [4.857, 0.524, 6.376], [4.173, 8.086, 6.985], [0.794, 3.302, 13.519], [3.883, 7.493, 8.478], [3.593, 0.827, 5.392], [7.767, 3.694, 9.886], [10.175, 7.904, 12.981], [9.884, 3.705, 14.301], [1.544, 5.079, 7.346], [6.196, 0.616, 5.478], [7.458, 0.372, 14.667], [3.127, 1.19, 12.563], [10.147, 7.553, 10.117], [0.556, 6.672, 5.62], [9.176, 0.215, 9.818], [1.515, 5.636, 12.513], [10.387, 0.167, 5.745], [2.803, 8.039, 6.124], [2.924, 4.26, 7.116], [5.859, 9.344, 11.066], [10.269, 0.291, 7.355], [5.662, 2.126, 21.986], [9.06, 0.473, 22.573], [6.708, 3.948, 23.565], [1.058, 0.435, 21.752], [2.433, 5.694, 24.542], [5.664, 5.739, 22.134], [6.09, 5.752, 13.135], [1.879, 5.693, 20.918], [6.08, 5.731, 20.027], [6.661, 3.937, 17.142], [5.17, 2.689, 18.152], [9.072, 7.452, 22.54], [10.118, 0.446, 24.32], [2.562, 8.749, 18.875], [10.516, 8.975, 20.351], [6.706, 0.448, 23.572], [8.904, 2.196, 24.666], [3.763, 7.446, 24.503], [7.596, 5.7, 22.947], [2.417, 3.884, 21.504], [10.574, 2.467, 20.373], [2.434, 9.192, 24.545], [4.568, 7.449, 22.646], [7.597, 2.197, 22.947], [2.059, 1.997, 20.847], [8.902, 5.69, 24.662], [6.16, 0.446, 19.392], [4.95, 4.027, 20.478], [10.432, 5.686, 20.649], [7.248, 3.945, 19.156], [10.12, 3.946, 24.307], [9.783, 4.248, 18.429], [6.113, 2.375, 19.96], [3.759, 0.444, 24.493], [0.682, 2.188, 23.604], [9.772, 7.25, 18.431], [7.597, 9.198, 22.95], [9.117, 3.919, 22.553], [3.315, 5.742, 22.707], [8.902, 9.192, 24.673], [0.681, 5.694, 23.606], [0.68, 9.192, 23.615], [6.706, 7.448, 23.574], [1.394, 3.941, 25.38], [4.475, 3.946, 22.544], [4.642, 0.431, 22.712], [6.127, 8.973, 19.973], [9.199, 3.974, 20.269], [3.784, 7.355, 18.105], [5.337, 5.642, 18.164], [10.119, 7.446, 24.316], [9.186, 7.411, 20.295], [3.761, 3.948, 24.492], [4.788, 7.365, 20.36], [3.637, 0.406, 20.718], [3.299, 9.273, 22.717], [7.262, 7.402, 19.457], [7.936, 5.588, 20.949], [3.625, 4.216, 17.859], [5.669, 9.202, 22.0], [1.393, 0.446, 25.389], [9.788, 0.444, 20.525], [2.206, 7.527, 21.427], [8.021, 9.322, 20.892], [7.995, 2.2, 20.865], [2.432, 2.193, 24.54], [1.392, 7.44, 25.387], [2.105, 0.688, 16.626], [2.007, 9.398, 20.824], [2.757, 5.703, 19.131], [1.353, 0.457, 19.345], [3.307, 2.063, 22.712], [5.394, 3.702, 12.037], [9.624, 5.782, 16.709], [3.509, 8.491, 16.165], [8.957, 9.15, 16.204], [4.056, 7.227, 13.497], [9.261, 0.478, 18.544], [2.426, 3.464, 16.526], [3.42, 6.034, 16.635], [7.364, -0.026, 17.118], [7.453, 2.374, 16.188], [6.168, 3.567, 9.984], [6.303, 8.267, 12.26], [0.632, 2.31, 17.662], [9.849, 5.987, 11.86], [5.268, 6.173, 15.364], [0.435, 9.108, 17.52], [4.314, 9.634, 11.444], [5.019, 4.028, 16.045], [5.24, 8.799, 18.175], [2.046, 9.235, 12.781], [1.792, 7.353, 14.129], [4.968, 0.296, 16.361], [9.454, 5.211, 13.893], [0.215, 9.411, 11.39], [7.392, 5.523, 16.24], [0.638, 7.24, 15.939], [8.238, 8.834, 14.107], [3.571, 0.38, 18.269], [2.691, 2.672, 19.024], [3.621, 2.129, 15.143]]}, "run_times": ["melt and quench of 2 cells with the learned potential PET-MAD, 64 runs (174 atoms): 2,532 to 4,941 s each on 4 vCPUs (AMD EPYC, Intel Xeon).", "r²SCAN relaxation in VASP, 127 runs (174 atoms): 2,236 to 8,205 s each on 16 vCPUs (AMD EPYC, Intel Xeon).", "HSE06 single point in VASP, 4 runs (174 atoms): 1,864 to 2,504 s each on 16 vCPUs (AMD EPYC, Intel Xeon)."]}